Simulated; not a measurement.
{"formula": "CuAl", "space_group": "P4/nmm", "property": "relaxed structure and formation energy", "method": {"name": "r²SCAN", "program": "dft", "known_error": "On alloys and other crystals with few anions or none in our tests, it missed measured formation enthalpies by 0.05 eV per atom and volumes by 1.5% on average. Its competing phases and elements may have used any of our builds. Put on one zero, their energies agreed within 0.13 meV per atom in nine of ten, but about one magnetic run in fifty ended in another state."}, "notes": ["A learned potential took the relaxation's first steps, and DFT finished it. No distortion of lower symmetry was looked for, except any that an order of spins or orbitals brings, so the crystal may be unstable against one.", "The hull is built from a list of measured and predicted phases of these elements, in the same method. Most of those were relaxed by a learned potential and then loosely by DFT, which in a few left the potential's cell as it was.", "In our tests the cohesive energies of 22 transition metals missed by 0.4 eV per atom on average, and a compound carries its elements' errors in proportion.", "The states at the Fermi level are averaged over about 0.1 eV.", "The formation energy is relative to fcc Cu and fcc Al."], "caution": "Some of these results are doubtful; see the notes after them.", "structure": {"origin_choice": 2, "cell": {"a": 3.185, "c": 5.229}, "sites": [["Cu", "2c", 0.25, 0.25, 0.1314], ["Al", "2c", 0.25, 0.25, 0.6472]], "relaxed_in": "r²SCAN", "before_relaxation": {"source": "a calculated one from the Alexandria database", "space_group": "P4/nmm", "origin_choice": 2, "cell": {"a": 3.27, "c": 5.172}, "sites": [["Cu", "2c", 0.25, 0.25, 0.1349], ["Al", "2c", 0.25, 0.25, 0.6472]]}}, "values": {"formation_energy_eV_per_atom": -0.144, "energy_above_hull_meV_per_atom": 93, "cohesive_energy_eV_per_atom": 3.89, "band_gap_eV": 0.0, "states_at_fermi_level_per_eV_per_atom": 0.22, "unenhanced_sommerfeld_coefficient_mJ_per_K2_per_mol_of_atoms": 0.52, "density_g_per_cm3": 5.67, "volume_Å3_per_atom": 13.26, "magnetic_order": "none", "dimensions_of_bonding": 3, "is_polar": false, "nearest_neighbours_Å": {"Cu–Al": 2.53}, "neighbours": {"Cu": "6 Al (5 at 2.53 and 1 at 2.70 Å) and 4 Cu at 2.64 Å", "Al": "6 Cu (5 at 2.53 and 1 at 2.70 Å) and 4 Al at 2.73 Å"}, "lowest_mixture_of_other_formulas": [{"formula": "Cu11Al9", "space_group": "C2/m", "share_of_atoms": 0.769, "formation_energy_eV_per_atom": -0.23, "structure_is_by_analogy": true}, {"formula": "CuAl2", "space_group": "Fm-3m", "share_of_atoms": 0.231, "formation_energy_eV_per_atom": -0.211, "structure_is_from": "the Materials Project"}], "energy_above_that_mixture_meV_per_atom": 81}, "measured": ["Measured on CuAl (body-centered orthorhombic): band gap 0 eV (metallic, no gap).", "Measured on CuAl (C2/m): band gap 0 eV (metallic, no gap).", "Measured on CuAl (η, C2/m): density 5.31 g/cm³.", "Measured on CuAl (body-centered orthorhombic): density 5.13 g/cm³.", "Measured on AlCu (η2, C2/m): formation enthalpy -39.9 kJ/mol.", "Measured on CuAl (C2/m): formation enthalpy -9.8 kcal/mol (298 K).", "Measured on CuAl (C2/m): formation enthalpy -9.5 kcal/mol (298 K).", "Measured on AlCu (C2/m): volume 14.03 Å³/atom (diffraction)."], "notes_on_the_results": {"notes": ["In a separate calculation of its elastic constants at 0 K, a strain lowered the structure's energy, so it came out mechanically unstable. These values are for it undistorted.", "The crystal lies 93 meV per atom above another structure of this formula, a measured one (COD 9017528) in space group C2/m. That structure has a formation energy of −0.238 eV per atom and 13.7 Å³ per atom, and is listed with 10 atoms in its primitive cell. On its own mesh of k-points, that structure's gap is zero in r²SCAN.", "No lower state came from starting with parallel spins."]}, "run_times": {"relaxation_and_ground_state": ["The learned potential PET-MAD, first guess at the structure, which DFT may not use (4 atoms): 13 s on 4 vCPUs (AMD EPYC).", "r²SCAN single point, 4 runs (4 atoms): from 4 s (576 k-points, light settings) to 7 s (576 k-points, spin-polarised, light settings) on 4 vCPUs (AMD EPYC), summing to 22 s.", "r²SCAN relaxation (4 atoms, 640 k-points, 6 steps): 11 s on 4 vCPUs (AMD EPYC).", "r²SCAN relaxation (4 atoms, 3,872 k-points, 6 steps): 9 s on 16 vCPUs (AMD EPYC).", "r²SCAN single point with band energies (4 atoms, 810 k-points, bands at 364 k-points): 6 s on 4 vCPUs (AMD EPYC).", "Together these used 5.9 vCPU-minutes."]}}